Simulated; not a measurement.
{"material": "amorphous SiO₂/largely crystalline HfO₂ with an oxide layer of 50% Dy and 50% Hg", "family": "dipole layers between amorphous silica and largely crystalline hafnia", "design": {"dopant": "Hg", "codopant": "Dy", "share": 50}, "added_cations_1e14_per_cm2": {"Dy": 3.63, "Hg": 3.63}, "method": "Learned potentials made this structure. NEP89 quenched the two films, and PET-MAD relaxed them, and then, with every mass set to 25 u, melted the middle of the stack at 5000 K, held it at 3200 K for 4.5 ps, cooled it to 1400 K in 9 ps and then to 100 K, and relaxed it. r²SCAN in our DFT code at 500 eV (PAW, Γ point, dipole correction) then relaxed it for up to 12 steps, towards 0.12 eV/Å. Atoms tagged 0 stayed where the potentials put them, and those tagged 2 moved as one body. The undoped stacks' and crystalline oxides' values were calculated beforehand in our DFT code, with the same PAW files. A threshold shift is the vacuum step of a blank, which is the same stack with a layer of HfO₂, less this stack's. The learned potential is poor for open 4f shells, so it melted Y in place of Dy, and only the DFT relaxation tells the two apart. There Dy is trivalent, with its 4f electrons held in the core, so their levels are left out of the gap.", "check_against_measurements": "This method missed its check: for six elements, differences between mean shifts were 0.32 V off, where 0.25 was allowed and predicting no change gives 0.44. That supports a large change's direction, and not its size. The other quantities are unchecked. Measured with Dy alone, in other stacks: about −0.25 V from a 1 nm cap, of which an unknown share reached the interface (Van Elshocht et al., Journal of Vacuum Science and Technology B 27, 209, 2009). No measured shift was compared for Hg.", "limits": "There is no silicon channel, gate metal or fixed charge, and the layer was put at the interface by hand. The potentials have no explicit long-range electrostatics. PET-MAD's energies favour large dipoles more than r²SCAN's do, so it probably exaggerates differences between layers. The slab's free faces can set its gap. The melt's height is fixed by an assumed volume for each oxide, which the added thickness mostly repeats.", "note": "This is one small glass. Its step scatters from glass to glass by 0.6 to 1.2 V, depending on the layer, so only the mean of many is a prediction. A state's shares are as our DFT code divides it among the atoms, and another division would give other shares.", "caution": "Some of these results are doubtful; see the notes after them.", "zero_of_the_shifts": "The blank only adds HfO₂ to HfO₂, which should shift nothing, yet its vacuum step lies 0.26 ± 0.05 V from that of the stack with no layer, for an unknown cause. So the zero of these shifts is unsure by about that much, and those from the blank were mostly more negative than the measured ones.", "r2SCAN": {"vacuum_step_hafnia_less_silica_eV": -1.259, "slab_gap_eV": 3.251, "highest_filled_state_shares": {"O": 0.81, "Si": 0.02, "Hf": 0.02, "Hg": 0.15, "Dy": 0.01}, "lowest_empty_state_shares": {"O": 0.54, "Si": 0.02, "Hf": 0.03, "Hg": 0.37, "Dy": 0.03}, "threshold_shift_V": -0.599, "largest_force_left_eV_per_angstrom": 0.242, "dopants": {"Dy": {"effective_coordination_number": 5.01, "oxygen_bond_angstrom": 2.278, "share_of_its_oxygens_on_Si": 0.67, "share_of_its_oxygens_on_Hf": 0.54}, "Hg": {"effective_coordination_number": 2.44, "oxygen_bond_angstrom": 2.067, "share_of_its_oxygens_on_Si": 0.67, "share_of_its_oxygens_on_Hf": 0.33}}, "Si_O_Si_bridges": 39, "oxygens_on_one_Si": 18, "O_O_bonds": 0}, "structure_from_the_learned_potentials": {"cell_angstrom": [10.5, 10.5, 29.0], "elements": "O O Si O Si O O O O O Si Si O O O O O O O Si O O Si O O O O O Si O O O O Si O Si O Si O O Si O O O Si O O O Si O Si Si Si Si Si O O O O O O O O O Si Si Si Si O Si O Si Hf O O O Hf Hf O O O O O O Hf Hf O O O O O O O O O O O O O O O Hf Hf O O Hf Hf O O Hf Hf O O O Hf O O Hf Hf Hf O Hf O O O O O Hf O O Hf Hf O Hf O O O O Hf Hf O O Hf Hf O Hg O O Dy Hg Hg Dy Dy Hg O O O O O O Dy O", "tags": "000100110111100000111011001101010000010101100100101111111100111110000000112212212121222121111221222222112111122221221122112121122211211112121112111111111111111111", "positions_angstrom": [[3.497, 2.172, 6.168], [4.709, 10.22, 8.494], [0.591, 2.062, 8.529], [7.361, 2.497, 9.057], [2.102, 1.363, 6.178], [1.678, 7.81, 5.07], [0.826, 1.793, 10.114], [2.158, 2.424, 12.253], [9.574, 1.588, 8.186], [8.607, 0.43, 10.383], [6.922, 3.933, 9.606], [8.896, 5.455, 11.355], [5.798, 3.781, 10.718], [1.025, 2.388, 5.512], [9.637, 4.157, 6.26], [4.038, 8.484, 5.722], [7.383, 0.137, 8.137], [5.687, 0.768, 6.328], [4.282, 8.354, 10.722], [3.382, 9.107, 11.894], [7.689, 6.14, 12.173], [10.448, 8.305, 8.803], [4.685, 1.05, 9.485], [9.707, 6.52, 10.385], [1.365, 6.654, 7.45], [8.922, 6.267, 7.881], [8.048, 8.361, 9.753], [2.171, 7.621, 9.754], [2.509, 8.99, 5.828], [9.646, 8.932, 11.847], [2.26, 10.498, 5.302], [2.797, 5.132, 18.366], [4.19, 7.248, 8.098], [8.236, 1.189, 9.005], [9.948, 6.637, 5.535], [6.011, 10.142, 7.469], [7.526, 5.428, 5.841], [3.762, 7.144, 9.728], [5.747, 3.474, 6.242], [6.357, 7.798, 18.18], [4.978, 2.168, 6.782], [8.306, 4.397, 10.32], [10.2, 5.098, 12.224], [4.911, 2.234, 8.425], [9.001, 5.64, 6.389], [4.521, 9.923, 12.728], [5.216, 6.1, 6.202], [1.629, 1.094, 7.726], [0.222, 5.96, 15.316], [0.963, 3.523, 7.889], [5.796, 8.01, 16.604], [9.177, 7.361, 9.096], [5.876, 0.188, 12.25], [2.084, 1.352, 11.048], [8.381, 9.434, 11.019], [3.787, 5.714, 10.431], [2.507, 8.135, 12.811], [1.256, 4.924, 14.603], [6.573, 4.87, 8.295], [2.074, 9.091, 7.38], [6.057, 1.374, 13.354], [7.111, 9.645, 12.074], [6.757, 3.361, 14.997], [3.419, 1.795, 10.217], [5.518, 2.428, 14.512], [6.244, 4.941, 6.688], [4.938, 7.596, 6.73], [1.471, 7.997, 8.376], [6.199, 8.6, 7.002], [1.042, 6.544, 5.851], [1.518, 5.007, 5.567], [0.704, 3.779, 6.287], [10.032, 9.276, 19.762], [0.918, 2.634, 19.496], [6.383, 6.433, 22.115], [9.883, 3.91, 21.925], [6.575, 3.851, 19.744], [8.133, 5.318, 22.407], [8.129, 9.197, 23.861], [8.087, 10.008, 20.199], [6.383, 3.909, 21.924], [9.574, 7.76, 18.582], [2.882, 6.433, 22.117], [8.193, 2.463, 20.216], [4.632, 5.319, 22.407], [1.131, 0.07, 22.393], [8.136, 6.758, 23.927], [9.918, 0.432, 18.529], [9.882, 1.19, 22.107], [9.515, 2.134, 14.444], [1.146, 7.92, 20.076], [1.036, 6.736, 16.544], [4.63, 4.728, 20.195], [4.63, 9.198, 23.865], [4.633, 6.757, 23.93], [1.121, 5.081, 20.319], [6.38, 9.161, 21.912], [4.631, 3.944, 23.876], [9.883, 6.436, 22.105], [4.63, 1.502, 23.922], [9.883, 9.164, 21.91], [6.383, 7.908, 23.498], [4.547, 6.243, 18.564], [4.628, 10.292, 20.253], [2.882, 9.159, 21.911], [8.472, 3.12, 15.902], [9.753, 3.809, 19.756], [8.455, 3.365, 17.98], [4.851, 1.714, 15.837], [1.131, 5.318, 22.406], [9.883, 7.906, 23.492], [1.133, 3.944, 23.878], [1.132, 1.502, 23.924], [10.102, 5.173, 18.326], [2.882, 7.907, 23.498], [2.882, 1.185, 22.106], [6.425, 10.388, 18.271], [4.778, 0.944, 17.68], [9.882, 2.652, 23.505], [6.382, 2.651, 23.504], [3.314, 2.146, 18.644], [1.44, 1.069, 18.168], [8.131, 3.944, 23.88], [1.322, 2.297, 16.635], [2.881, 3.909, 21.922], [4.622, 7.687, 20.035], [10.293, 7.138, 14.281], [4.631, 0.069, 22.392], [1.128, 6.757, 23.928], [6.382, 1.185, 22.109], [7.982, 1.244, 18.538], [2.692, 3.716, 19.77], [8.132, 1.502, 23.926], [2.917, 9.004, 19.812], [1.33, 10.408, 20.168], [6.268, 5.186, 18.237], [1.134, 9.955, 16.539], [1.131, 9.197, 23.864], [1.05, 6.476, 18.64], [8.132, 0.072, 22.392], [6.01, 2.286, 18.63], [7.202, 7.567, 15.877], [6.192, 9.104, 19.81], [2.882, 2.651, 23.502], [8.144, 1.287, 16.549], [2.648, 3.249, 15.335], [2.832, 7.654, 18.25], [8.139, 5.156, 20.237], [2.738, 8.498, 16.288], [0.288, 3.255, 13.168], [10.391, 0.512, 15.367], [3.966, 3.908, 11.593], [8.242, 6.189, 17.748], [7.591, 6.91, 14.0], [2.305, 10.266, 11.314], [4.941, 9.352, 16.314], [9.294, 5.179, 15.797], [4.634, 6.848, 16.535], [4.342, 3.383, 13.845], [3.092, 10.206, 18.057], [0.517, 7.37, 12.282], [5.666, 0.794, 10.738]]}, "structure_after_r2SCAN": {"cell_angstrom": [10.5, 10.5, 29.0], "elements": "O O Si O Si O O O O O Si Si O O O O O O O Si O O Si O O O O O Si O O O O Si O Si O Si O O Si O O O Si O O O Si O Si Si Si Si Si O O O O O O O O O Si Si Si Si O Si O Si Hf O O O Hf Hf O O O O O O Hf Hf O O O O O O O O O O O O O O O Hf Hf O O Hf Hf O O Hf Hf O O O Hf O O Hf Hf Hf O Hf O O O O O Hf O O Hf Hf O Hf O O O O Hf Hf O O Hf Hf O Hg O O Dy Hg Hg Dy Dy Hg O O O O O O Dy O", "tags": "000100110111100000111011001101010000010101100100101111111100111110000000112212212121222121111221222222112111122221221122112121122211211112121112111111111111111111", "positions_angstrom": [[3.497, 2.172, 6.168], [4.709, 10.22, 8.494], [0.591, 2.062, 8.529], [7.289, 2.439, 9.041], [2.102, 1.363, 6.178], [1.678, 7.81, 5.07], [0.904, 1.765, 10.107], [2.284, 2.258, 12.308], [9.574, 1.588, 8.186], [8.658, 0.431, 10.366], [6.992, 3.92, 9.568], [9.262, 5.174, 11.061], [5.916, 3.859, 10.733], [1.025, 2.388, 5.512], [9.637, 4.157, 6.26], [4.038, 8.484, 5.722], [7.383, 0.137, 8.137], [5.687, 0.768, 6.328], [4.337, 8.339, 10.713], [3.521, 9.126, 11.916], [8.107, 5.421, 12.138], [10.448, 8.305, 8.803], [4.742, 1.038, 9.47], [9.746, 6.552, 10.334], [1.365, 6.654, 7.45], [8.922, 6.267, 7.881], [8.06, 8.357, 9.726], [2.187, 7.619, 9.758], [2.509, 8.99, 5.828], [9.786, 8.941, 11.739], [2.26, 10.498, 5.302], [3.299, 4.794, 17.767], [4.19, 7.248, 8.098], [8.236, 1.189, 9.005], [9.948, 6.637, 5.535], [6.011, 10.142, 7.469], [7.526, 5.428, 5.841], [3.796, 7.134, 9.728], [5.747, 3.474, 6.242], [6.822, 7.447, 17.691], [4.978, 2.168, 6.782], [8.542, 4.281, 9.953], [10.778, 4.796, 11.512], [4.911, 2.234, 8.425], [9.001, 5.64, 6.389], [4.654, 10.001, 12.676], [5.216, 6.1, 6.202], [1.629, 1.094, 7.726], [0.661, 5.692, 14.797], [0.963, 3.523, 7.889], [6.292, 7.773, 16.126], [9.17, 7.37, 9.061], [6.048, 0.156, 12.146], [2.154, 1.278, 11.058], [8.476, 9.419, 10.971], [3.802, 5.718, 10.442], [2.727, 8.166, 12.932], [1.681, 4.701, 14.034], [6.573, 4.87, 8.295], [2.074, 9.091, 7.38], [6.413, 1.362, 13.136], [7.2, 9.529, 12.0], [7.141, 3.262, 14.776], [3.492, 1.725, 10.239], [5.869, 2.374, 14.303], [6.244, 4.941, 6.688], [4.938, 7.596, 6.73], [1.471, 7.997, 8.376], [6.199, 8.6, 7.002], [1.042, 6.544, 5.851], [1.518, 5.007, 5.567], [0.704, 3.779, 6.287], [10.544, 8.936, 19.219], [1.42, 2.308, 19.009], [6.914, 6.103, 21.548], [10.414, 3.58, 21.359], [7.1, 3.531, 19.17], [8.663, 4.987, 21.841], [8.659, 8.866, 23.294], [8.606, 9.679, 19.658], [6.913, 3.578, 21.357], [10.079, 7.414, 18.059], [3.413, 6.102, 21.55], [8.748, 2.138, 19.683], [5.163, 4.988, 21.84], [1.662, -0.26, 21.826], [8.666, 6.428, 23.361], [10.42, 0.071, 17.979], [10.412, 0.859, 21.54], [9.78, 1.788, 13.919], [1.666, 7.588, 19.509], [1.49, 6.503, 15.979], [5.132, 4.418, 19.626], [5.16, 8.867, 23.298], [5.163, 6.427, 23.364], [1.655, 4.776, 19.754], [6.91, 8.831, 21.345], [5.161, 3.614, 23.31], [10.413, 6.105, 21.539], [5.161, 1.172, 23.355], [10.413, 8.834, 21.343], [6.914, 7.577, 22.931], [5.039, 5.929, 17.987], [5.141, 9.98, 19.645], [3.413, 8.828, 21.344], [8.91, 2.844, 15.484], [10.281, 3.493, 19.215], [8.848, 3.144, 17.51], [5.245, 1.526, 15.541], [1.662, 4.988, 21.839], [10.413, 7.575, 22.926], [1.664, 3.614, 23.311], [1.662, 1.171, 23.357], [10.647, 4.824, 17.753], [3.413, 7.577, 22.931], [3.412, 0.854, 21.539], [6.961, 10.019, 17.737], [5.239, 0.572, 17.27], [10.413, 2.321, 22.938], [6.912, 2.32, 22.937], [3.755, 1.828, 18.094], [1.882, 0.774, 17.629], [8.661, 3.613, 23.313], [1.449, 2.1, 16.206], [3.411, 3.578, 21.355], [5.096, 7.359, 19.492], [10.593, 6.831, 13.784], [5.161, -0.262, 21.825], [1.658, 6.426, 23.361], [6.912, 0.855, 21.542], [8.469, 0.882, 18.051], [3.203, 3.411, 19.212], [8.662, 1.172, 23.359], [3.413, 8.667, 19.233], [1.825, 10.077, 19.622], [6.748, 4.861, 17.678], [1.686, 9.775, 15.874], [1.661, 8.866, 23.297], [1.569, 6.157, 18.062], [8.662, -0.259, 21.825], [6.496, 1.892, 18.232], [7.754, 7.484, 15.458], [6.698, 8.759, 19.274], [3.412, 2.32, 22.935], [8.62, 1.006, 16.085], [2.869, 2.969, 14.97], [3.342, 7.331, 17.65], [8.668, 4.872, 19.67], [3.208, 8.237, 15.65], [0.114, 3.204, 12.756], [10.874, 0.247, 14.724], [4.012, 3.858, 11.58], [8.748, 5.839, 17.274], [7.992, 6.562, 13.723], [2.354, 10.167, 11.294], [5.397, 9.1, 15.877], [9.767, 4.883, 15.314], [5.186, 6.577, 15.953], [4.655, 3.307, 13.685], [3.505, 9.886, 17.522], [0.786, 7.447, 11.924], [5.792, 0.747, 10.646]]}, "notes_on_the_results": {"known_limit": "Where our DFT code holds a lanthanide's 4f shell in the core, it uses pslibrary's PAW files with an added f projector. That projector was set by agreement with VASP, so a repeat in VASP isn't wholly independent. "}, "run_times": ["melt and quench of 2 cells with the learned potential PET-MAD, 64 runs (162 atoms): 2,277 to 5,205 s each on 4 vCPUs (AMD EPYC, Intel Xeon).", "r²SCAN relaxation in our DFT code, 122 runs (162 atoms): 187 to 1,549 s each on 16 vCPUs (AMD EPYC, Intel Xeon).", "HSE06 single point in our DFT code, 3 runs (162 atoms): 560 to 1,473 s each on 16 vCPUs (AMD EPYC, Intel Xeon)."]}